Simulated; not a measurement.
{"formula": "Gd2CCl2", "space_group": "P-3m1", "property": "orbital make-up of the electronic states", "method": {"name": "r²SCAN+rVV10, with Löwdin's projections of the states", "program": "our DFT code", "known_error": "In our tests on 61 crystals, our DFT code and VASP agreed within 0.05 eV on a centre and 1 point on a share nine times in ten, but another choice of orbitals often changes a share by 10 to 60% of itself, and typically moves a centre by 0.1 eV, or by 0.3 for an early metal's d and 0.7 for a metal's p."}, "notes": ["Our DFT code projects the states on free atoms' orbitals, made orthogonal by Löwdin's method, and our own script averages over energy, so counts and shares are approximate.", "A shell's centre is the mean energy of the middle 80% of its filled states, over all its element's atoms, and its marks are the means around their 10% and 90% points. Its count includes its share of the bonds, so a formally empty shell has one too.", "r²SCAN puts Gd's filled 4f states about 3 eV too high, and its empty ones too low.", "Energies are from the valence-band top, and states are counted down to −12 eV, or −17 for Gd 5d, C 2p and Cl 3p. A shell may have gaps between its marks, so its centre is a mean and needn't be a level. Weight in a distant band can pull a mark far out, and the centre too.", "The shares of the highest filled and the lowest empty state are means over any states that are degenerate with them. Those within 0.3 eV can differ, since a flatter band nearby can outweigh that state.", "The rest of the states lies in shells that aren't named, such as most elements' outer s, or in no orbital, as between the atoms. Most metals' empty p shells aren't projected on, so their neighbours' counts and shares take in part of that weight.", "The d shell of Gd is wide enough to take in part of the neighbours' states, so its weight in the filled states can be too high.", "These states are calculated without spin–orbit coupling, which would split Gd 4f.", "The remaining notes are on the crystal's structure and ground state.", "r²SCAN+rVV10 can choose the wrong magnetic order, or give one to a crystal that really has none."], "caution": "The crystal's structure or ground state is in some doubt; see the notes after the results.", "structure": {"cell": {"a": 3.751, "c": 9.214}, "sites": [["Gd", "2d", "1/3", "2/3", 0.1486], ["C", "1a", 0, 0, 0], ["Cl", "2d", "1/3", "2/3", 0.6617]], "relaxed_in": "r²SCAN+rVV10", "starting_structure": "a measured one from the Crystallography Open Database"}, "values": {"filled_shells": {"Gd 5d": {"electrons_per_atom": 1.8, "centre_eV": null, "lower_mark_eV": null, "upper_mark_eV": -0.2}, "Gd 4f": {"electrons_per_atom": 7.1, "centre_eV": -3.89, "lower_mark_eV": -4.1, "upper_mark_eV": -3.6}, "C 2p": {"electrons_per_atom": 3.4, "centre_eV": -0.51, "lower_mark_eV": -1.4, "upper_mark_eV": -0.1}, "Cl 3p": {"electrons_per_atom": 5.4, "centre_eV": -3.86, "lower_mark_eV": -4.7, "upper_mark_eV": -3.0}}, "shares_within_0.3_eV_of_the_valence_band_top_percent": {"C 2p": 58, "Gd 5d": 32, "Cl 3p": 3, "Gd 4f": 3, "the rest": 4}, "shares_within_0.3_eV_of_the_conduction_band_bottom_percent": {"Gd 5d": 89, "Cl 3p": 5, "C 2p": 2, "Gd 4f": 2, "the rest": 2}, "shares_of_the_highest_filled_state_percent": {"C 2p": 60, "Gd 5d": 27, "Cl 3p": 7, "Gd 4f": 4, "the rest": 3}, "shares_of_the_lowest_empty_state_percent": {"Gd 5d": 94, "Cl 3p": 3, "Gd 4f": 1, "C 2p": 1, "the rest": 2}}, "ground_state": {"method": "r²SCAN+rVV10", "program": "our DFT code", "energy_above_hull_meV_per_atom": 13, "magnetic_order": "antiferromagnetic", "kind_of_order_is_decided_in_this_method": false}, "notes_on_the_results": {"notes": ["Part of Gd 5d lies far down, among the s bands, which pull its lower mark down to −10.2 eV, and can pull its centre too, which comes out at −2.64 eV, so neither is given as a value.", "The remaining notes are on the crystal's structure and ground state.", "The magnetic order is undecided, since the lowest states are too close to rank with confidence.", "The gap depends on the order: in r²SCAN+rVV10 and on the same k-points, another state, with a net moment of 14.0 μB per formula unit, has a gap that is 0.40 eV narrower.", "At its size, the gap in r²SCAN+rVV10 is typically 20 to 40% too narrow, by our tests, and can be under half the real one."]}, "run_times": {"this_property": ["Our DFT code, r²SCAN+rVV10 single point with density of states (10 atoms, 84 k-points, 810-point k-mesh for the density of states, spin-polarised): 33 s on 16 vCPUs (AMD EPYC)."]}}